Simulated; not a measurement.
{"series": "Loss of a proton from Ru(II) with 1 × sulfate, at a net charge of q", "what_changes": "the net charge q, by protons", "about": "These values are gathered from the members' own records, and the series may have further members that aren't given here. A pair of members is compared in the methods that have both. The methods disagree on it if two put it in opposite orders, each by more than any stated margin, and it's otherwise too close to tell if one is within that margin. Signs are counted likewise. A percentage is null where the mean size is within the margin. Agreement between methods doesn't show that they're right.", "quantities": [{"quantity": "pKa, with 12 outer waters", "methods_and_checks": ["Single points in def2-TZVPD and SMD water, with any CCSD(T) in a local approximation (DLPNO) and near its basis limit, on B3LYP-D4's structures and vibrations of the lowest forms that a learned potential proposed, at 25 °C. Any CCSD(T) has ωB97M-V's outer waters. All methods share their arrangements, which scatter by about 6 kJ/mol a solute, so small differences between members may be chance. Against 183 pKa values of complexes and oxoacids that were measured, or follow from measured constants, ωB97M-V's values with 12 outer waters were 1.6 powers of ten off on average (26% of their mean size), with a mean error of −0.3. The other methods' average misses were: PBE0-D3(BJ) 2.2, r²SCAN-D4 2.6, CCSD(T) 2.1 (on 81). Between like-charged cases that differ only in the ion or the ligand, the 1548 changes were off by 55% of their measured mean size, and 90% of the 1221 of a power of ten or more had the right sign. Within one oxidation state, the 563 changes were off by 80% of their measured mean size, and 85% of the 362 of a power of ten or more had the right sign. The check of ωB97M-V, whose marks were 2 powers of ten, 50% and 85%, was missed. "], "members": [{"member": "q = +1", "note": "[Ru(HSO₄)(H₂O)₅]⁺ ⇌ [Ru(SO₄)(H₂O)₅] + H⁺. Its record lists a doubt.", "ωB97M-V": -0.5, "PBE0-D3(BJ)": -1.5, "r²SCAN-D4": -1.9, "CCSD(T)": 0.0}, {"member": "q = 0", "note": "[Ru(SO₄)(H₂O)₅] ⇌ [Ru(SO₄)(OH)(H₂O)₄]⁻ + H⁺. Its record lists a doubt.", "ωB97M-V": 9.0, "PBE0-D3(BJ)": 7.6, "r²SCAN-D4": 6.3, "CCSD(T)": 9.5}], "agreement": {"margin": 0.5, "all methods": {"on_each_member's_sign": {"agree": 1, "disagree": 0, "too_close_to_tell": 1}, "on_each_pair's_order": {"agree": 1, "disagree": 0}}, "PBE0-D3(BJ) against ωB97M-V": {"on_each_member's_sign": {"agree": 1, "disagree": 0, "too_close_to_tell": 1}, "on_each_pair's_order": {"agree": 1, "disagree": 0}, "mean_difference": -1.2, "mean_absolute_difference_as_percent_of_the_mean_size": 25.3, "mean_absolute_difference_in_changes_between_members_as_percent_of_their_mean_size": 4.2}, "r²SCAN-D4 against ωB97M-V": {"on_each_member's_sign": {"agree": 1, "disagree": 0, "too_close_to_tell": 1}, "on_each_pair's_order": {"agree": 1, "disagree": 0}, "mean_difference": -2.05, "mean_absolute_difference_as_percent_of_the_mean_size": 43.2, "mean_absolute_difference_in_changes_between_members_as_percent_of_their_mean_size": 13.7}, "CCSD(T) against ωB97M-V": {"on_each_member's_sign": {"agree": 1, "disagree": 0, "too_close_to_tell": 1}, "on_each_pair's_order": {"agree": 1, "disagree": 0}, "mean_difference": 0.5, "mean_absolute_difference_as_percent_of_the_mean_size": 10.5, "mean_absolute_difference_in_changes_between_members_as_percent_of_their_mean_size": 0.0}}}, {"quantity": "pKa, with no outer waters", "methods_and_checks": ["Single points in def2-TZVPD and SMD water, with any CCSD(T) in a local approximation (DLPNO) and near its basis limit, on B3LYP-D4's structures and vibrations of the lowest forms that a learned potential proposed, at 25 °C. Each species' form was chosen by ωB97M-V, allowing for outer waters, and so needn't be its lowest without them, or in another method. Against 184 pKa values of complexes and oxoacids that were measured, or follow from measured constants, ωB97M-V's values with no outer waters were 3.7 powers of ten off on average (61% of their mean size), with a mean error of −1.6. The other methods' average misses were: PBE0-D3(BJ) 3.7, r²SCAN-D4 3.6, LC-ωPBE-D3(BJ) 3.8, CCSD(T) 4.3 (on 98). Between like-charged cases that differ only in the ion or the ligand, the 1583 changes were off by 91% of their measured mean size, and 87% of the 1256 of a power of ten or more had the right sign. Within one oxidation state, the 564 changes were off by 118% of their measured mean size, and 85% of the 363 of a power of ten or more had the right sign. The check of ωB97M-V, whose marks were 2 powers of ten, 50% and 85%, was missed. "], "members": [{"member": "q = +1", "note": "[Ru(HSO₄)(H₂O)₅]⁺ ⇌ [Ru(SO₄)(H₂O)₅] + H⁺. Its record lists a doubt.", "ωB97M-V": -4.5, "PBE0-D3(BJ)": -2.2, "r²SCAN-D4": -3.3, "LC-ωPBE-D3(BJ)": -2.1, "CCSD(T)": -2.4}, {"member": "q = 0", "note": "[Ru(SO₄)(H₂O)₅] ⇌ [Ru(SO₄)(OH)(H₂O)₄]⁻ + H⁺. Its record lists a doubt.", "ωB97M-V": 11.2, "PBE0-D3(BJ)": 13.9, "r²SCAN-D4": 12.1, "LC-ωPBE-D3(BJ)": 14.3, "CCSD(T)": 13.3}], "agreement": {"margin": 0.5, "all methods": {"on_each_member's_sign": {"agree": 2, "disagree": 0}, "on_each_pair's_order": {"agree": 1, "disagree": 0}}, "PBE0-D3(BJ) against ωB97M-V": {"on_each_member's_sign": {"agree": 2, "disagree": 0}, "on_each_pair's_order": {"agree": 1, "disagree": 0}, "mean_difference": 2.5, "mean_absolute_difference_as_percent_of_the_mean_size": 31.8, "mean_absolute_difference_in_changes_between_members_as_percent_of_their_mean_size": 2.5}, "r²SCAN-D4 against ωB97M-V": {"on_each_member's_sign": {"agree": 2, "disagree": 0}, "on_each_pair's_order": {"agree": 1, "disagree": 0}, "mean_difference": 1.05, "mean_absolute_difference_as_percent_of_the_mean_size": 13.4, "mean_absolute_difference_in_changes_between_members_as_percent_of_their_mean_size": 1.9}, "LC-ωPBE-D3(BJ) against ωB97M-V": {"on_each_member's_sign": {"agree": 2, "disagree": 0}, "on_each_pair's_order": {"agree": 1, "disagree": 0}, "mean_difference": 2.75, "mean_absolute_difference_as_percent_of_the_mean_size": 35.0, "mean_absolute_difference_in_changes_between_members_as_percent_of_their_mean_size": 4.5}, "CCSD(T) against ωB97M-V": {"on_each_member's_sign": {"agree": 2, "disagree": 0}, "on_each_pair's_order": {"agree": 1, "disagree": 0}, "mean_difference": 2.1, "mean_absolute_difference_as_percent_of_the_mean_size": 26.8, "mean_absolute_difference_in_changes_between_members_as_percent_of_their_mean_size": 0.0}}}]}